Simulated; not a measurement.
{"step": "Al(N(CH3)2)(Cp)* → Al(Cp)* + N(CH3)2*", "abbreviations": {"Cp": "cyclopentadienyl, C5H5"}, "face": "θ-CuAl₂(101)", "about": "Part of a network of reactions for the thermal atomic layer deposition of CuAl2 on itself. The slab was cut from the crystal at rev-vdW-DF2's lattice (a = 6.044, c = 4.870 Å), and is 6.3 Å thick, with its lowest 42% of atoms held and Al and Cu outermost. In rev-vdW-DF2 its surface energy is 20% above that of the lowest face that was tried, (001), at chemical potentials midway between those of the film's equilibria with its two neighbouring solids. In rev-vdW-DF2's tests of this slab with Cl, CO and an adatom, a finer k-mesh than the energies' moved an energy of adsorption by up to 0.03 eV (2.5%), a wider cell (where the site was the same) by 0.01 eV (1.1%), and more held layers by 0.11 eV (10.4%), where the percentages are of those energies' mean size. By rev-vdW-DF2's static energies this ending would take up more Al even at the film's Al-poor limit, so a lone fragment here binds to a face that would probably be partly covered. The film is taken to be this form of the crystal, though it may grow in another, or be amorphous.", "method": "Plane-wave PAW DFT in our DFT code. rev-vdW-DF2 made the structures and vibrations, from starts that learned potentials proposed, and r²SCAN+rVV10, optB88-vdW and RPBE are single points on those structures. optB88-vdW is close kin to rev-vdW-DF2, so their agreement shows little, and RPBE has no dispersion, so it binds large fragments too weakly. A star marks what is adsorbed. Each fragment is alone in its cell on a clean face, where a film that grows is crowded and rough. Energies are electronic, with no zero-point energy unless they say so. The slab is Al48Cu24, with its lowest 30 atoms held, in a cell of 1.41 nm² by 25 Å, with a dipole correction. Its k-mesh is 2×2 shifted for structures and 3×3 shifted for energies, which are extrapolated from a Gaussian smearing of 0.2 eV. Each energy had a search for lower electronic states. rev-vdW-DF2's also tested for a magnet, and the other methods have spin only where it found one. Wavenumbers are with the slab held still, so by the reduced mass the stretch of a bond to one of its atoms is too low, by up to about half where that atom is much the lighter. Reactants and products are each at their lowest found, and apart, from runs that aren't among those timed here. Atoms count as bonded within 1.22 times the sum of their covalent radii plus 0.1 Å, and hollows of different stacking aren't told apart.", "search": "The learned potential PET-MAD began 18 scans and 40 guesses with the bonds half made, and refined the lowest, which it also tried at 24 other places. Another learned potential climbed from 32 copies of the lowest tops. DFT tried 3 of the lowest paths, and a lower one may exist. Moves between sites and conformers are taken to be faster than the step. One calculator jumped between all these structures, which is the likely cause of any warning on its trajectory's energy.", "known_errors": ["Against 15 barriers of small molecules on Ru, Rh, Ir and NiAl, derived from measurements (three are those of functionals that match molecular beams, one of them RPBE), the mean absolute error was 0.41 eV (46% of the mean size) in rev-vdW-DF2, 0.50 (55%) in r²SCAN+rVV10, 0.35 (39%) in optB88-vdW and 0.16 (18%) in RPBE. On average rev-vdW-DF2 put the 7 from the gas 0.56 eV (77%) too low, the 5 splittings on the surface 0.29 eV (31%) too low and the 3 recombinations 0.28 eV (22%) too high. In rev-vdW-DF2, 29 differences between them of over 0.2 eV (0.87 on average) were 58% off, and 86% had the right sign. So rev-vdW-DF2 missed our pass mark (0.2 eV and 25%, with differences under 50% off and 85% right in sign). RPBE met it. Trends between faces are barely tested. No measured case had a halogen, a precursor or a large ligand, or was on Mo or a silicide.", "In all 26 whole reactions that were checked against tabulated enthalpies (of metal halides, carbonyls and RuO₄), all four methods put the way from the gaseous precursor to the film too far uphill, by a mean 1.6 to 1.9 eV a molecule (47% to 57% of the mean size). Their spread doesn't show this error, and how it's shared among the steps is unknown.", "A random 162 steps were searched again on PET-MAD alone, about three times as hard and from another seed. In rev-vdW-DF2 its top was over 0.1 eV lower (about 14% of a typical barrier) in 24, and that much higher in 11. Only 10 of the lower ones were converged saddles that lead to the products, and those were at most 0.5 eV lower.", "As a test of the program alone, VASP made r²SCAN+rVV10 single points on the same structures for 1099 steps of smaller fragments without spin. Its barriers differed from our DFT code's by a mean 0.004 eV (0.6% of their mean size), and by at most 0.03."], "outcome": "The top is a saddle that was converged on DFT's forces, with a negative curvature along its mode. DFT relaxations from its two sides gave the structures before and after it. Those could stop at 0.05 eV/Å, so either may be a shelf and no true minimum.", "top_above_the_reactants_eV": {"rev-vdW-DF2": 0.42, "r²SCAN+rVV10": 0.4, "optB88-vdW": 0.44, "RPBE": 0.31, "range": "0.13 eV, 33% of their mean size (0.04 eV without RPBE)"}, "reaction_energy_eV": {"rev-vdW-DF2": 0.03, "r²SCAN+rVV10": 0.07, "optB88-vdW": 0.13, "RPBE": -0.21, "range": "0.34 eV, 309% of their mean size (0.10 eV without RPBE)", "signs": "differ, but only by RPBE's"}, "rates": {"about": "By transition-state theory, at kT/h over the highest in free energy of the top and the two sides, with no tunnelling, diffusion or count of equivalent paths. Where two fragments meet, a constant is per site, and is to be multiplied by both coverages. The adsorbate's atoms vibrate harmonically on a rigid slab, with imaginary modes and those under 50 cm⁻¹ raised to that, which understates the entropy of what is loosely bound.", "°C": [200, 300, 400], "forward": {"rev-vdW-DF2_zero_point_change_to_the_top_eV": -0.02, "rev-vdW-DF2_prefactor_over_the_top_at_300_°C_per_s": "1.0e+13", "log10_rate_constant_per_s": {"rev-vdW-DF2": [8.8, 9.5, 10.1], "r²SCAN+rVV10": [9.0, 9.7, 10.2], "optB88-vdW": [8.6, 9.4, 10.0], "RPBE": [10.0, 10.5, 10.9], "range": [1.4, 1.1, 0.9], "range_without_RPBE": [0.4, 0.3, 0.2]}}, "backward": {"rev-vdW-DF2_zero_point_change_to_the_top_eV": -0.02, "rev-vdW-DF2_prefactor_over_the_top_at_300_°C_per_s": "4.8e+12", "log10_rate_constant_per_s": {"rev-vdW-DF2": [8.8, 9.5, 9.9], "r²SCAN+rVV10": [9.3, 9.9, 10.4], "optB88-vdW": [9.6, 10.1, 10.5], "RPBE": [7.3, 8.2, 8.9], "range": [2.3, 1.9, 1.6], "range_without_RPBE": [0.8, 0.6, 0.6]}}}, "in_rev-vdW-DF2": {"apart": {"Al(N(CH3)2)(Cp)*": "Al to 2 Al and 1 Cu; N to 1 Al", "Al(Cp)*": "Al to 3 Al and 1 Cu", "N(CH3)2*": "N to 1 Al and 1 Cu"}, "along_the_path": {"before": {"eV_against_the_top_on_the_structures_mesh": -0.43, "parting_Al1–N6_Å": 2.03, "bonded": "Al to 2 Al and 1 Cu; N to 1 Al"}, "top": {"eV_against_the_top_on_the_structures_mesh": 0.0, "parting_Al1–N6_Å": 3.11, "bonded": "Al to 2 Al and 1 Cu; N to 1 Al"}, "after": {"eV_against_the_top_on_the_structures_mesh": -0.34, "parting_Al1–N6_Å": 4.3, "bonded": "Al to 2 Al and 1 Cu; N to 1 Al and 1 Cu"}}, "at_the_top": {"bonds_to_the_slab_Å": {"Al1–Cu(s)": [2.3], "Al1–Al(s)": [3.1, 3.1], "N6–Al(s)": [1.85]}, "own_bonds_Å": {"C2–N6": 1.46, "N6–C7": 1.46, "Al1–C11": 2.28, "Al1–C13": 2.21, "C11–C13": 1.43, "Al1–C15": 2.21, "C13–C15": 1.43, "Al1–C17": 2.26, "C15–C17": 1.43, "Al1–C19": 2.31, "C11–C19": 1.42, "C17–C19": 1.42}, "bader_charge_e": -0.06, "bader_charges_e": {"Al1": 1.5, "C2": 0.33, "N6": -1.38, "C7": 0.33, "C11": -0.21, "C13": -0.25, "C15": -0.24, "C17": -0.22, "C19": -0.19}, "work_function_eV": {"clean": 4.6, "with_it": 3.75}, "d_band_centre_of_the_bonded_atoms_when_clean_eV": -3.3, "largest_move_of_a_slab_atom_Å": 0.14, "wavenumbers_cm-1": "110i 36 45 51 61 90 107 126 144 181 209 232 242 253 262 269 457 493 585 593 793 796 819 837 842 878 894 930 1001 1002 1040 1050 1055 1067 1110 1113 1137 1224 1244 1337 1340 1389 1410 1412 1414 1417 1422 1443 1459 2852 2857 2884 2892 2957 2965 3114 3133 3139 3144 3158", "structure_Å": "Al1 0.00 0.00 1.79; C2 2.72 -2.58 2.36; H3 3.32 -1.86 1.77; H4 3.30 -3.52 2.44; H5 2.63 -2.18 3.39; N6 1.41 -2.78 1.76; C7 0.59 -3.69 2.54; H8 0.47 -3.34 3.58; H9 -0.42 -3.78 2.10; H10 1.03 -4.71 2.58; C11 0.67 1.80 3.02; H12 1.10 2.68 2.53; C13 1.40 0.63 3.39; H14 2.47 0.47 3.27; C15 0.46 -0.31 3.93; H16 0.69 -1.30 4.31; C17 -0.84 0.29 3.87; H18 -1.77 -0.18 4.18; C19 -0.70 1.59 3.32; H20 -1.51 2.29 3.10; Al(s) 1.46 0.93 -0.77; Cu(s) -0.60 -0.62 -0.34; Al(s) -2.00 1.45 -0.09; Al(s) 1.02 -2.45 -0.03"}}, "run_times": ["a search for a fragment's poses with the learned potential PET-MAD (92 atoms): 1,014 s on 16 vCPUs (AMD EPYC).", "a search for a step's saddles with the learned potential PET-MAD (92 atoms): 1,466 s on 16 vCPUs (Intel Xeon).", "rev-vdW-DF2 search for a saddle and its ends in our DFT code, with the learned potential PET-MAD choosing the steps (92 atoms): 663 s on 16 vCPUs (AMD EPYC).", "rev-vdW-DF2 relaxation of a slab in our DFT code (72 atoms): 53 s on 16 vCPUs (Intel Xeon).", "rev-vdW-DF2 single point on a slab in our DFT code, with a search for lower electronic states, 3 runs (72 to 92 atoms): 18 to 752 s each on 16 vCPUs (AMD EPYC, Intel Xeon).", "r²SCAN+rVV10 single point on a slab in our DFT code, with a search for lower electronic states, 2 runs (72 to 92 atoms): 316 to 322 s each on 16 vCPUs (Intel Xeon).", "optB88-vdW single point on a slab in our DFT code, with a search for lower electronic states, 2 runs (72 to 92 atoms): 32 to 55 s each on 16 vCPUs (AMD EPYC, Intel Xeon).", "RPBE single point on a slab in our DFT code, with a search for lower electronic states, 2 runs (72 to 92 atoms): 27 to 39 s each on 16 vCPUs (AMD EPYC).", "searches for saddles and their ends with a learned potential, and not DFT (92 atoms): 27 s on one shared H100.", "rev-vdW-DF2 force constants of an adsorbate by finite differences in our DFT code, 4 runs (92 atoms): 345 to 1,037 s each on 16 vCPUs (AMD EPYC, Intel Xeon)."]}